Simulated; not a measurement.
{"formula": "Sc2WNi9", "space_group": "P4/mmm", "property": "plasma frequency and Fermi velocity", "method": {"name": "r²SCAN", "program": "The DFT code and BoltzTraP2 26.3.1", "known_error": "In our tests on 28 metals, its plasma frequencies missed the measured ones by 13% in the median and were mostly too high, most of all in the magnets Fe and FeSn, at 1.7 and 2.6 times the measured."}, "notes": ["BoltzTraP2 interpolated the bands from 2223 irreducible k-points. The sums over the Fermi surface are at 300 K, without spin–orbit coupling. The plasma frequency is Drude's, unscreened. All electrons are taken to have one mean free path λ, which isn't calculated. Correlations that make electrons heavier are left out."], "structure": {"cell": {"a": 3.641, "c": 10.955}, "sites": [["Sc", "2g", 0, 0, 0.3364], ["W", "1a", 0, 0, 0], ["Ni", "1c", 0.5, 0.5, 0], ["Ni", "2e", 0, 0.5, 0.5], ["Ni", "2h", 0.5, 0.5, 0.3274], ["Ni", "4i", 0, 0.5, 0.1567]], "relaxed_in": "r²SCAN", "starting_structure": "a calculated one from the Alexandria database"}, "values": {"plasma_frequency_eV": 1.92, "rms_fermi_velocity_1e5_m_per_s": 2.25, "resistivity_times_mean_free_path_1e-16_ohm_m2": 43.6, "lowest_plasma_frequency_eV": 1.09, "highest_plasma_frequency_eV": 2.22, "resistivity_times_mean_free_path_along_best_axis_1e-16_ohm_m2": 31.4, "resistivity_times_mean_free_path_along_worst_axis_1e-16_ohm_m2": 196}, "ground_state": {"method": "r²SCAN", "program": "dft", "energy_above_hull_meV_per_atom": 21, "magnetic_order": "none"}, "notes_on_the_results": {"notes": ["The plasma frequency is 2.22 eV in the ab plane and 1.09 along c, with a root mean square of 1.92. On their own k-mesh, these sums have 0.34 states per eV and atom at the Fermi level.", "The resistivity times λ is 31.4 × 10⁻¹⁶ Ω m² in the ab plane and 196 along c, with a harmonic mean of 43.6."]}, "run_times": {"this_property": ["r²SCAN single point with band energies (12 atoms, 324 k-points, bands at 60 k-points): 22 s on 4 vCPUs (AMD EPYC).", "r²SCAN single point with band energies, 11 runs (12 atoms, 324 k-points): from 12 s (bands at 140 k-points) to 27 s (bands at 741 k-points) on 16 vCPUs (AMD EPYC), summing to 3.4 min.", "BoltzTraP2, band interpolation and Boltzmann transport, 5 runs (12 atoms, 8 bands): from 4 s (60 irreducible k-points) to 41 s (2,223 irreducible k-points) on 4 vCPUs (AMD EPYC), summing to 63 s.", "Together these used 59 vCPU-minutes."]}}